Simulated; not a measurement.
{"formula": "Ni3Zn", "space_group": "Pmmn", "property": "orbital make-up of the electronic states", "method": {"name": "r²SCAN, with Löwdin's projections of the states", "program": "our DFT code", "known_error": "In our tests on 61 crystals, our DFT code and VASP agreed within 0.05 eV on a centre and 1 point on a share nine times in ten, but another choice of orbitals often changes a share by 10 to 60% of itself, and typically moves a centre by 0.1 eV, or by 0.3 for an early metal's d and 0.7 for a metal's p."}, "notes": ["Our DFT code projects the states on free atoms' orbitals, made orthogonal by Löwdin's method, and our own script averages over energy, so counts and shares are approximate.", "A shell's centre is the mean energy of the middle 80% of its filled states, over all its element's atoms, and its marks are the means around their 10% and 90% points. Its count includes its share of the bonds, so a formally empty shell has one too.", "In our tests against measurement (in arXiv:1505.05245 and arXiv:2007.11150), r²SCAN put the d states of Zn and Cd 1.6 to 3.2 eV too high.", "Energies are from the Fermi level, and states are counted down to −12 eV, or −17 for Zn 3d. A shell may have gaps between its marks, so its centre is a mean and needn't be a level. Weight in a distant band can pull a mark far out, and the centre too.", "Densities of states are of both spins, and are converged to about 5%, except beside narrow peaks and in dips. Those at the Fermi level are averaged over about 0.1 eV, so beside a steep edge they take in its tail.", "The rest of the states lies in shells that aren't named, such as most elements' outer s, or in no orbital, as between the atoms. Most metals' empty p shells aren't projected on, so their neighbours' counts and shares take in part of that weight.", "The remaining notes are on the crystal's structure and ground state.", "r²SCAN can give a metal moments that are too large, or that the real one lacks, and can choose the wrong order."], "values": {"filled_shells": {"Ni 3d": {"electrons_per_atom": 8.9, "centre_eV": -2.03, "lower_mark_eV": -3.8, "upper_mark_eV": -0.7}, "Zn 3d": {"electrons_per_atom": 10.0, "centre_eV": -7.36, "lower_mark_eV": -7.6, "upper_mark_eV": -6.6}}, "states_at_the_fermi_level_per_eV_per_atom": 0.95, "mean_states_per_eV_per_atom_in_ranges_from_the_fermi_level": {"−1.5 to 0 eV": 1.76, "−0.3 to 0 eV": 0.73, "0 to 0.3 eV": 1.1, "0 to 1.5 eV": 0.5}, "shares_at_the_fermi_level_percent": {"Ni 3d": 86, "the rest": 13}, "states_at_the_fermi_level_per_eV_per_atom_of_its_element": {"Ni 3d": 1.09, "Zn 3d": 0.016}}, "structure": {"origin_choice": 2, "cell": {"a": 4.09, "b": 5.046, "c": 4.278}, "sites": [["Ni", "2a", 0.25, 0.25, 0.1771], ["Ni", "4e", 0.25, 0.501, 0.6696], ["Zn", "2b", 0.25, 0.75, 0.1696]], "relaxed_in": "r²SCAN", "starting_structure": "a calculated one from the Open Quantum Materials Database"}, "ground_state": {"method": "r²SCAN", "program": "our DFT code", "energy_above_hull_meV_per_atom": 37, "magnetic_order": "ferromagnetic"}, "notes_on_the_results": {"notes": ["Within 1.5 eV of the Fermi level the density of states, per eV and atom and averaged over about 0.1 eV, is highest (2.70) at −1.00 eV. Within 1.5 eV of the Fermi level it is lowest (0.30) at the upper end of that range.", "The remaining notes are on the crystal's structure and ground state.", "Another structure of this formula, one from the Materials Project in space group I4/mmm, lies 17 meV per atom below the crystal."]}, "run_times": {"this_property": ["Our DFT code, r²SCAN single point with density of states (8 atoms, 504 k-points, 3,120-point k-mesh for the density of states, spin-polarised): 77 s on 16 vCPUs (Intel Xeon)."]}}